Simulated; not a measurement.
{"formula": "NaCu3F6", "space_group": "Cmmm", "property": "electric field gradients and quadrupole couplings", "method": {"name": "r²SCAN+U (U = 3 eV on Cu)", "program": "dft", "known_error": "In our tests on 74 crystals, none a known magnet or with a U, 83 quadrupole couplings lay typically 10% from the measured ones, but small ones can be far off, and in four salts with nearly degenerate d orbitals Fe's Mössbauer splittings were mostly 1.6 to 3 times too large."}, "notes": ["The gradients are for atoms at rest. Vzz is the tensor's principal value of largest size. A coupling is the size of eQVzz/h, for the isotope's tabulated quadrupole moment Q (Stone, IAEA, INDC(NDS)-0833, 2021). A site's number counts its element's sites in the structure's order.", "The gradients are those of the magnetic state, whose order, uneven filling of the orbitals or slight distortion can give a site a gradient or an asymmetry that the structure's symmetry forbids. Where it makes a site's atoms differ, the largest is given. An NQR line leaves out the hyperfine field of that order, which would split it.", "The remaining notes are on the crystal's structure and ground state.", "r²SCAN+U can choose the wrong magnetic order, or give one to a crystal that really has none."], "caution": "Some of these results are doubtful; see the notes after them.", "structure": {"cell": {"a": 7.068, "b": 10.448, "c": 3.335}, "sites": [["Na", "2a", 0, 0, 0], ["Cu", "2b", 0.5, 0, 0], ["Cu", "4f", 0.25, 0.25, 0.5], ["F", "4j", 0, 0.1674, 0.5], ["F", "8p", 0.1939, 0.3741, 0]], "relaxed_in": "r²SCAN+U (U = 3 eV on Cu)", "starting_structure": "a calculated one from the Alexandria database"}, "values": {"sites": {"Na": {"Vzz_1e21_V_per_m2": -0.79, "asymmetry": 0.27, "isotope": "23Na", "quadrupole_coupling_size_MHz": 1.99, "highest_NQR_line_MHz": 1.01}, "Cu1": {"Vzz_1e21_V_per_m2": -2.17, "asymmetry": 0.21, "Vzz_axis": "along c", "isotope": "63Cu", "quadrupole_coupling_size_MHz": 11.5, "highest_NQR_line_MHz": 5.81}, "Cu2": {"Vzz_1e21_V_per_m2": 14.7, "asymmetry": 0.26, "Vzz_axis": "towards a neighbouring F", "isotope": "63Cu", "quadrupole_coupling_size_MHz": 78.0, "highest_NQR_line_MHz": 39.5}, "F1": {"Vzz_1e21_V_per_m2": 8.87, "asymmetry": 0.75}, "F2": {"Vzz_1e21_V_per_m2": -7.5, "asymmetry": 0.86}}}, "ground_state": {"method": "r²SCAN+U", "program": "dft", "energy_above_hull_meV_per_atom": 76, "magnetic_order": "ferromagnetic"}, "notes_on_the_results": {"notes": ["By Löwdin's projections, Cu1's d orbitals hold 9.36 electrons, and dxy + dx²−y² − (dxz + dyz)/2 − dz² is −0.51, with z along the axis of Vzz; Cu2's d orbitals hold 9.44 electrons, and dxy + dx²−y² − (dxz + dyz)/2 − dz² is +0.50, with z along the axis of Vzz. These counts move charge from anions to cations, so they compare only between sites with like neighbours, and to about 0.03 electron. A positive imbalance makes Vzz more positive, but uneven p orbitals, which aren't counted, often outweigh it.", "At Na, F1 and F2, a coarser mesh of k-points may change the gradient by up to a quarter, or by 0.04 × 10²¹ V/m² where it is small.", "Where the asymmetry is near 1, Vzz's sign and axis say little.", "The remaining notes are on the crystal's structure and ground state.", "The lowest calculated mixture of competing phases rests on the fitted energy of Cu, with which that metal's compounds are usually off by 0.1 eV for each of its atoms, and seldom by over 0.3. Alloys and other metal-rich compounds of Cu are left out in r²SCAN+U, and one of them might lower the mixture.", "The electrons with a U may settle in several states, and this is the lowest that a search found in this cell.", "The crystal comes out as a metal with its U, which suits insulators: a U favours moments, and an order of charges or orbitals that would open a gap can be missed."]}, "run_times": {"this_property": ["r²SCAN+U single point with electric field gradients, 2 runs (10 atoms, spin-polarised): 34 s (1,440 k-points) and 68 s (3,072 k-points) on 16 vCPUs (AMD EPYC).", "r²SCAN+U single point (10 atoms, 768 k-points, spin-polarised): 30 s on 16 vCPUs (AMD EPYC).", "Together these used 35 vCPU-minutes."]}}